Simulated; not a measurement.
{"formula": "BaBi3", "space_group": "C2/m", "property": "Bader charges", "method": {"name": "r²SCAN+rVV10, with Bader's analysis of the density", "program": "our DFT code", "known_error": "In our tests on over 100 crystals, our DFT code's and VASP's mean charges of an element differed by 0.01 e in the median, and by about 0.3 e at most, in perchlorates, where our DFT code's match a calculation with all the electrons."}, "notes": ["Sites are numbered by element in the order of the structure's list, and are given only where an element's atoms differ by 0.05 e or more.", "A Bader charge is not an oxidation state: in a salt it's usually smaller, and in an alloy it also counts how the atoms share the space.", "Our own script averages the atoms' charges, and gives any maximum of the density on a bond between two like atoms of a non-metal or metalloid to those atoms.", "Electrons between the atoms, as in an electride, count as an atom's unless the density has a maximum there.", "The values leave out spin–orbit coupling."], "caution": "The crystal's structure or ground state is in some doubt; see the notes after the results.", "values": {"mean_charges_e": {"Ba": 1.26, "Bi": -0.42}, "charges_of_unlike_sites_e": {"Bi1": -0.14, "Bi2": -0.56}, "mean_basin_volumes_Å3": {"Ba": 29.7, "Bi": 39.7}}, "structure": {"cell": {"a": 11.123, "b": 8.667, "c": 6.686, "beta": 112.42}, "sites": [["Ba", "4i", 0.1644, 0, 0.3098], ["Bi", "4i", 0.4778, 0, 0.7637], ["Bi", "8j", 0.1388, 0.2101, 0.7884]], "relaxed_in": "r²SCAN+rVV10", "starting_structure": "a calculated one from the Alexandria database"}, "ground_state": {"method": "r²SCAN+rVV10", "program": "our DFT code", "energy_above_hull_meV_per_atom": 20, "magnetic_order": "none"}, "notes_on_the_results": {"notes": ["The remaining notes are on the crystal's structure and ground state.", "Learned potentials relaxed some other structures of this formula and put them higher, and DFT didn't calculate them, so one may still be lower."]}, "run_times": {"this_property": ["Our DFT code, r²SCAN+rVV10 single point with Bader charges (8 atoms, 288 k-points): 13 s on 16 vCPUs (AMD EPYC)."]}}